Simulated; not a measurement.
{"formula": "Gd2Sn2O7", "space_group": "Fd-3m", "property": "orbital make-up of the electronic states", "method": {"name": "r²SCAN, with Löwdin's projections of the states", "program": "our DFT code", "known_error": "In our tests on 61 crystals, our DFT code and VASP agreed within 0.05 eV on a centre and 1 point on a share nine times in ten, but another choice of orbitals often changes a share by 10 to 60% of itself, and typically moves a centre by 0.1 eV, or by 0.3 for an early metal's d and 0.7 for a metal's p."}, "notes": ["Our DFT code projects the states on free atoms' orbitals, made orthogonal by Löwdin's method, and our own script averages over energy, so counts and shares are approximate.", "A shell's centre is the mean energy of the middle 80% of its filled states, over all its element's atoms, and its marks are the means around their 10% and 90% points. Its count includes its share of the bonds, so a formally empty shell has one too.", "What a shell has below the lowest energy that is counted, as in the 2s bands of N, O and F, is left out, so its count can be short.", "r²SCAN puts Gd's filled 4f states about 3 eV too high, and its empty ones too low.", "Energies are from the valence-band top, and states are counted down to −12 eV, or −17 for Sn 5s. A shell may have gaps between its marks, so its centre is a mean and needn't be a level. Weight in a distant band can pull a mark far out, and the centre too.", "The shares of the highest filled and the lowest empty state are means over any states that are degenerate with them. Those within 0.3 eV can differ, since a flatter band nearby can outweigh that state.", "The d shell of Gd is wide enough to take in part of the neighbours' states, so its weight in the filled states can be too high.", "These states are calculated without spin–orbit coupling, which would split Gd 4f and Sn 5p.", "The remaining notes are on the crystal's structure and ground state.", "The gap in r²SCAN is typically 20 to 30% too narrow, by our tests.", "r²SCAN can choose the wrong magnetic order, or give one to a crystal that really has none."], "caution": "Some of these results are doubtful; see the notes after them.", "structure": {"origin_choice": 2, "cell": {"a": 10.478}, "sites": [["Gd", "16c", 0, 0, 0], ["Sn", "16d", 0.5, 0.5, 0.5], ["O", "8a", 0.125, 0.125, 0.125], ["O", "48f", 0.4144, 0.125, 0.125]], "relaxed_in": "r²SCAN", "starting_structure": "a calculated one from the Materials Project"}, "values": {"filled_shells": {"Gd 5d": {"electrons_per_atom": 1.1, "centre_eV": -2.42, "lower_mark_eV": -4.0, "upper_mark_eV": -1.0}, "Gd 4f": {"electrons_per_atom": 7.1, "centre_eV": -2.45, "lower_mark_eV": -2.8, "upper_mark_eV": -1.9}, "Sn 5s": {"electrons_per_atom": 0.7, "centre_eV": -6.09, "lower_mark_eV": -9.3, "upper_mark_eV": -3.8}, "Sn 5p": {"electrons_per_atom": 0.9, "centre_eV": -3.53, "lower_mark_eV": -5.0, "upper_mark_eV": -1.7}, "O 2p": {"electrons_per_atom": 5.0, "centre_eV": -2.01, "lower_mark_eV": -4.5, "upper_mark_eV": -0.5}}, "shares_within_0.3_eV_of_the_valence_band_top_percent": {"O 2p": 94, "Gd 4f": 3, "Gd 5d": 1, "the rest": 2}, "shares_within_0.3_eV_of_the_conduction_band_bottom_percent": {"Sn 5s": 32, "O 2p": 17, "Gd 5d": 2, "Gd 4f": 1, "Sn 5p": 1, "the rest": 48}, "shares_of_the_highest_filled_state_percent": {"O 2p": 96, "Gd 5d": 1, "the rest": 2}, "shares_of_the_lowest_empty_state_percent": {"Sn 5s": 32, "O 2p": 14, "Gd 5d": 2, "the rest": 52}}, "ground_state": {"method": "r²SCAN", "program": "our DFT code", "energy_above_hull_meV_per_atom": 0, "magnetic_order": "antiferromagnetic"}, "notes_on_the_results": {"notes": ["The rest of the states lies in shells that aren't named, such as most elements' outer s, or in no orbital, as between the atoms. At the conduction-band bottom it is so large that the named shells are a poor description. Most metals' empty p shells aren't projected on, so their neighbours' counts and shares take in part of that weight."]}, "run_times": {"this_property": ["Our DFT code, r²SCAN single point with density of states (22 atoms, 4×4×4 k-mesh, 9×9×9 k-mesh for the density of states, spin-polarised): 1.7 min on 16 vCPUs (AMD EPYC)."]}}